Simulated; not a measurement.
{"subject": "A step of wet etching: the Si–H bond of Si–H at a corner of a ten-atom cage cut from silicon and capped with H, as on a (111) face, attacked in water by HF, with 3 further water molecules", "context": "The cluster is a free molecule that stands for one site of silicon, with no lattice to hold it. The etchant is met in dilute HF. Clusters and etchants are crossed systematically, so this needn't be a workable etch, and one step's rate isn't a film's etch rate.", "cluster_smiles": "[SiH2]1[SiH]2[SiH2][SiH]3[SiH2][SiH]1[SiH2][Si:1]([H:2])([SiH2]2)[SiH2]3", "etchant_smiles": "[FH:3]", "numbered_atoms": "1 is the centre, 2 leaves it, and 3 or an atom like it attacks. Protons on N, O, S and halogens are free to move, so the names are of the starting forms.", "total_charge": 0, "method": {"search": "A learned potential (OrbMol-v2), with a correction for the solvent that we fitted to DFT, searched at random for the complexes, intermediates and saddles, with protons passing directly or by way of the other molecules. It kept only paths on which the named etchant breaks the named bond, though a water may bind the centre too, and which leave the cluster's other bonds whole. So an attack by another of the molecules, on another bond or on a capping group may be faster. Most of that search ran on a quicker network that we taught to copy the potential, which then refined the lowest. All structures are closed shells, so no path by way of radicals, or of the solid's own electrons and holes, was searched.", "structures_and_vibrations": "B3LYP-D4 in PySCF, in a C-PCM continuum of water with SMD's radii (but at least 2 Å for metals), then converged the lowest candidates, followed each saddle downhill to both its ends by relaxations in short steps, and gave the vibrations, by differences of its forces. Its basis is def2-SVP on H to F, and def2-TZVP on heavier atoms without the main groups' f functions, with diffuse functions on N, chalcogens and halogens. Every structure, vibration and energy here is from DFT or beyond. ", "energies": "Final energies are single points by PySCF, in the def2-TZVPD basis with density fitting, in SMD's continuum of water at 25 °C, with SMD18's radii for Br and I and at least 2 Å for each metal. Elements past Kr have def2's scalar-relativistic core potentials, and there is no other relativity, no spin–orbit coupling and no counterpoise correction. The second continuum is C-PCM, with 1.2 times the van der Waals radii (1.32 Å for H, and at least 2.4 Å for metals) and no surface tensions. The values in a vacuum are on the same structures. There most ions with two or more negative charges don't bind their last electrons, which only the basis holds in. CCSD(T) is a composite estimate of its basis limit in a vacuum, with ωB97M-V's solvation energy added: Hartree–Fock in quadruple zeta, MP2's correlation extrapolated from triple and quadruple zeta (both by PySCF), and Psi4's DLPNO-CCSD(T) less its local MP2 in triple zeta, with its normal cut-offs, but for a tight one on pairs and looser ones on triples. The bases are jun-cc-pV(n+d)Z for H, B to F and Al to Cl, cc-pwCVnZ for the d block, and aug-cc-pwCVnZ less its highest diffuse shell for the heavier p block, with core potentials from Cu on. The d block's outer cores and the heavier p block's d shells are correlated, and other cores are frozen. On 14 small reactions of ours, the local approximation was 0.014 eV (0.6% of their mean size) from canonical CCSD(T) on average, and at most 0.04 eV (3%), and bound every complex a little too weakly.", "charges_and_bond_orders": "Charges, Wiberg's bond orders (both in intrinsic atomic orbitals) and frontier levels are ωB97M-V's in SMD. Atoms are numbered by their lines in that point's own structure, and angles are in degrees.", "free_energies": "A free energy adds to each method's energy the zero-point and thermal terms of a rigid rotor and harmonic oscillator, with Grimme's free-rotor entropy for soft modes, at 1 mol/L. Each state is the lowest arrangement that was found for it, with no symmetry number or entropy of conformers, so values are for one bond. Changes of conformer and of hydrogen bonds, the moves of protons away from an intermediate's centre or within the reactants' and products' complexes, and a metal's uptake of water are all taken to be fast.", "barriers_and_rates": "The barrier is the largest rise in free energy along the path, from the separate reactants, their complex, or any intermediate that is reached before that rise's top. B3LYP-D4, with estimated thermal terms, judges which minima off the path are so reached. But where such a minimum seemed deep enough to raise the barrier, and its way in lay within about 30 kJ/mol of that top, ωB97M-V at 25 °C settles it for all methods. Every method's barrier is along the path that is lowest by ωB97M-V, which needn't be its own lowest. Rates are Eyring's, with no tunnelling or recrossing. The continuum is that of pure water at 25 °C at every temperature, which is a rough stand-in for a hot or concentrated bath, and its own entropy is counted in the energy. Bringing molecules together costs a gas's entropy here, so a barrier from the separate reactants probably grows too fast with temperature, by roughly 15 kJ/mol in 100 K, and these rates give no reliable activation energy."}, "known_errors": "These calculations missed their check against measurements, in every method. On 31 measured rates of molecules in water, ωB97M-V's barriers are 13 kJ/mol (17%) off on average, which is over a hundredfold in rate. It orders 49 of 53 clearly different pairs of molecules' rates rightly, but its differences are about as far off as the measured ones are large. Against 19 etch rates of Si, Ge and their compounds, each taken as one site's barrier, it's 27 kJ/mol (30%) off, and orders only 16 of 21 clear pairs rightly, so it doesn't predict selectivities. Its 22 activation energies are 30 kJ/mol (51%) too low on average. No molecule tested an oxidation, fluoride's attack on Si, or any bond of Si or Ge but Si–O, and nothing tested HfO₂, ZrO₂, a low-k film or any III–V compound but AlN. For Si–Si and Si–H bonds, ωB97M-V's barriers are 4 kJ/mol (5%) off on average against five etch rates of silicon, in baths with no oxidant. In our own tests, three new searches in place of the one, with an earlier and less thorough way of following them up, moved 102 barriers by 4 kJ/mol (6%) on average, 13 of them by over 10, and by at most 26. Converging and vibrating the structures again in a triple-zeta basis on every atom moved 21 smaller cases' barriers by 1.2 kJ/mol (1.4%) on average, and by at most 4. The forces leave out the grid's response. Adding it, on a finer grid, moved 34 structures' free energies by 0.3 kJ/mol on average (0.4% of a typical barrier), and by at most 3.", "separate_reactants": {"about": "The zero of every level is the cluster alone at 1 mol/L, and the etchant together with its waters at 1 mol/L, each in the continuum.", "cluster": {"centre": "Si8", "centre's_charge": 0.03, "centre's_neighbours": [{"atoms": "Si8–H22", "group": "H, which leaves", "length_ang": 1.492, "bond_order": 0.96, "charge": -0.08}, {"atoms": "Si8–Si7", "group": "SiH₂(Si)", "length_ang": 2.347, "bond_order": 0.99, "charge": 0.24, "angle_from_the_leaving_atom": 110}, {"atoms": "Si8–Si9", "group": "SiH₂(Si)", "length_ang": 2.347, "bond_order": 0.99, "charge": 0.24, "angle_from_the_leaving_atom": 110}, {"atoms": "Si8–Si10", "group": "SiH₂(Si)", "length_ang": 2.347, "bond_order": 0.99, "charge": 0.24, "angle_from_the_leaving_atom": 110}], "highest_filled_eV": -9.508, "lowest_empty_eV": 0.382}, "etchant_with_its_waters": {"molecules": "HF + 3 H₂O", "highest_filled_eV": -11.694}}, "mechanism": "direct: no adduct of the new group was found to lie on the path", "lowest_path_found": [{"point": "the reactants' complex", "molecules": "Si₁₀H₁₆ + HF + 3 H₂O", "free_energy_at_25_C_kJ_per_mol": {"ωB97M-V": 28.4, "PBE0-D3(BJ)": 26.0, "r²SCAN-D4": 28.4, "LC-ωPBE-D3(BJ)": 26.2, "ωB97M-V in C-PCM": 37.8}, "energy_without_thermal_terms_by_ωB97M-V_kJ_per_mol": -22.2, "centre": "Si8", "centre's_charge": 0.03, "centre's_neighbours": [{"atoms": "Si8–H9", "group": "H, which leaves", "length_ang": 1.492, "bond_order": 0.96, "charge": -0.08}, {"atoms": "Si8–Si7", "group": "SiH₂(Si)", "length_ang": 2.348, "bond_order": 0.99, "charge": 0.24, "angle_from_the_leaving_atom": 110}, {"atoms": "Si8–Si10", "group": "SiH₂(Si)", "length_ang": 2.348, "bond_order": 0.99, "charge": 0.24, "angle_from_the_leaving_atom": 110}, {"atoms": "Si8–Si11", "group": "SiH₂(Si)", "length_ang": 2.347, "bond_order": 0.99, "charge": 0.24, "angle_from_the_leaving_atom": 110}]}, {"point": "saddle 1", "what": "Between the two ends of its descents, Si8–F12 forms, Si8–H9 breaks, H31 moves from O14 to O13, H32 moves from O13 to H9 and H35 moves from F12 to O14.", "unstable_mode_per_cm": "1060i", "that_mode_mostly_changes": ["H9–H32", "O13–H32"], "free_energy_at_25_C_kJ_per_mol": {"ωB97M-V": 127.8, "PBE0-D3(BJ)": 119.7, "r²SCAN-D4": 107.4, "LC-ωPBE-D3(BJ)": 136.5, "ωB97M-V in C-PCM": 135.3}, "energy_without_thermal_terms_by_ωB97M-V_kJ_per_mol": 92.3, "centre": "Si8", "centre's_charge": 0.54, "centre's_neighbours": [{"atoms": "Si8–H9", "group": "H, which leaves", "length_ang": 1.773, "bond_order": 0.37, "charge": -0.27}, {"atoms": "Si8–Si7", "group": "SiH₂(Si)", "length_ang": 2.355, "bond_order": 0.94, "charge": 0.21, "angle_from_the_leaving_atom": 85}, {"atoms": "Si8–Si10", "group": "SiH₂(Si)", "length_ang": 2.353, "bond_order": 0.94, "charge": 0.2, "angle_from_the_leaving_atom": 88}, {"atoms": "Si8–Si11", "group": "SiH₂(Si)", "length_ang": 2.425, "bond_order": 0.82, "charge": 0.12, "angle_from_the_leaving_atom": 167}, {"atoms": "Si8–F12", "group": "F", "length_ang": 1.704, "bond_order": 0.5, "charge": -0.59, "hydrogen_bonds_accepted": 1, "angle_from_the_leaving_atom": 81}], "other_changing_bonds": [{"atoms": "H9–H32", "length_ang": 1.035, "bond_order": 0.36}, {"atoms": "O13–H32", "length_ang": 1.201, "bond_order": 0.45}], "other_imaginary_modes_counted_as_real_per_cm": ["37i", "10i"]}, {"point": "the products' complex", "molecules": "Si₁₀H₁₅F + H₂ + 3 H₂O", "free_energy_at_25_C_kJ_per_mol": {"ωB97M-V": -23.6, "PBE0-D3(BJ)": -9.4, "r²SCAN-D4": -18.3, "LC-ωPBE-D3(BJ)": -16.1, "ωB97M-V in C-PCM": -15.4}, "energy_without_thermal_terms_by_ωB97M-V_kJ_per_mol": -47.6, "centre": "Si8", "centre's_charge": 0.55, "centre's_neighbours": [{"atoms": "Si8–H9", "group": "H₂, which leaves", "length_ang": 4.474, "bond_order": 0, "charge": -0.01}, {"atoms": "Si8–Si7", "group": "SiH₂(Si)", "length_ang": 2.35, "bond_order": 0.96, "charge": 0.21}, {"atoms": "Si8–Si10", "group": "SiH₂(Si)", "length_ang": 2.349, "bond_order": 0.97, "charge": 0.21}, {"atoms": "Si8–Si11", "group": "SiH₂(Si)", "length_ang": 2.35, "bond_order": 0.97, "charge": 0.2}, {"atoms": "Si8–F12", "group": "F", "length_ang": 1.666, "bond_order": 0.58, "charge": -0.57, "hydrogen_bonds_accepted": 1}]}], "barrier": {"at_25_C_kJ_per_mol": {"ωB97M-V": 127.8, "PBE0-D3(BJ)": 119.7, "r²SCAN-D4": 107.4, "LC-ωPBE-D3(BJ)": 136.5, "ωB97M-V in C-PCM": 135.3}, "range_over_the_methods_kJ_per_mol": 29.1, "that_range_as_percent_of_ωB97M-V's_barrier": 23, "by_ωB97M-V_it_runs": "from the separate reactants to saddle 1", "its_parts_by_ωB97M-V_kJ_per_mol": {"energy_in_a_vacuum": 100.5, "the_continuum": -8.3, "zero_point_energy": -10.7, "thermal_enthalpy": 4.6, "minus_T_times_entropy": 41.6}, "the_same_rise_by_the_structures'_B3LYP-D4_kJ_per_mol": 140.7}, "rates": [{"celsius": 25, "barrier_by_ωB97M-V_kJ_per_mol": 127.8, "log10_of_the_rate_per_second_with_1_mol_per_L_of_etchant": {"ωB97M-V": -9.6, "PBE0-D3(BJ)": -8.2, "r²SCAN-D4": -6.0, "LC-ωPBE-D3(BJ)": -11.1, "ωB97M-V in C-PCM": -10.9}, "log10_of_the_dilute_rate_constant_from_the_separate_reactants_by_ωB97M-V_L_per_mol_s": -9.6}, {"celsius": 80, "barrier_by_ωB97M-V_kJ_per_mol": 136.5, "log10_of_the_rate_per_second_with_1_mol_per_L_of_etchant": {"ωB97M-V": -7.3, "PBE0-D3(BJ)": -6.1, "r²SCAN-D4": -4.3, "LC-ωPBE-D3(BJ)": -8.6, "ωB97M-V in C-PCM": -8.4}}], "net_reaction": {"about": "That bond's reaction with the neutral reagent, between separate molecules in the continuum with no explicit water, each at 1 mol/L but for water, which is pure. Against eight measured equilibria, ωB97M-V's net reactions are 28 kJ/mol (109%) too favourable for the four in which HF replaces a borate's OH, and 6 (47%) off on average for the rest. Against the NBS tables (Wagman et al., J. Phys. Chem. Ref. Data 11, Suppl. 2, 1982), ωB97M-V in SMD hydrates a lone HF 14 kJ/mol (43%) too weakly, and a water 4 kJ/mol (16%) too strongly, which by itself makes the side with HF too high.", "smiles": "F + [SiH2]1[SiH]2[SiH2][SiH]3[SiH2][SiH]1[SiH2][SiH]([SiH2]2)[SiH2]3 >> F[Si]12[SiH2][SiH]3[SiH2][SiH]([SiH2][SiH]([SiH2]3)[SiH2]1)[SiH2]2 + [H][H]", "free_energy_at_25_C_kJ_per_mol": {"ωB97M-V": -69.2, "PBE0-D3(BJ)": -60.0, "r²SCAN-D4": -75.1, "LC-ωPBE-D3(BJ)": -63.1, "CCSD(T)": -64.7, "ωB97M-V in C-PCM": -73.7}, "energy_without_thermal_terms_by_ωB97M-V_kJ_per_mol": -64.9}, "starts_in_the_search": 8579, "series": ["Si–H on cages cut from silicon, in which what changes is the site", "Si–H at a corner of a ten-atom cage cut from silicon and capped with H, as on a (111) face with each etchant"], "structures_ang": {"the separate cluster": ["Si 2.608 -0.470 -0.555", "Si 1.339 -1.629 1.045", "Si -0.480 -2.666 -0.016", "Si -1.821 -1.046 -1.058", "Si -0.543 0.114 -2.649", "Si 1.279 1.159 -1.601", "Si 0.479 2.664 0.014", "Si -0.793 1.516 1.619", "Si 0.545 -0.113 2.651", "Si -2.605 0.468 0.556", "H 3.126 -1.426 -1.574", "H 3.776 0.179 0.103", "H 2.189 -2.660 1.708", "H -1.287 -3.418 0.986", "H 0.016 -3.638 -1.030", "H -2.979 -1.706 -1.727", "H -0.052 -0.833 -3.688", "H -1.392 1.138 -3.322", "H 2.089 1.896 -2.615", "H -0.364 3.701 -0.643", "H 1.624 3.352 0.674", "H -1.299 2.478 2.642", "H -0.253 -0.840 3.678", "H 1.694 0.539 3.339", "H -3.433 -0.253 1.562", "H -3.466 1.494 -0.097"], "the reactants' complex": ["Si -3.444 0.452 -1.341", "Si -3.235 2.126 0.292", "Si -2.648 1.143 2.342", "Si -0.607 0.003 2.123", "Si -0.840 -1.663 0.488", "Si -1.407 -0.693 -1.572", "Si 0.252 0.835 -2.220", "Si 0.487 2.500 -0.583", "H 1.552 3.462 -0.995", "Si -1.555 3.635 -0.352", "Si 1.053 1.532 1.480", "F 2.616 -4.346 0.521", "O 2.402 -3.003 -1.939", "O 3.747 -0.971 -0.646", "O 3.238 -2.284 1.623", "H -4.518 -0.503 -0.949", "H -3.830 1.064 -2.643", "H -4.532 2.850 0.436", "H -3.713 0.194 2.769", "H -2.529 2.197 3.389", "H -0.237 -0.621 3.427", "H -1.912 -2.613 0.899", "H 0.425 -2.431 0.358", "H -1.541 -1.758 -2.609", "H -0.126 1.463 -3.517", "H 1.549 0.130 -2.416", "H -1.424 4.709 0.672", "H -1.926 4.278 -1.644", "H 2.370 0.848 1.379", "H 1.173 2.600 2.512", "H 2.859 -3.490 1.023", "H 2.366 -3.581 -1.150", "H 1.476 -2.780 -2.124", "H 3.317 -0.111 -0.766", "H 3.238 -1.600 -1.215", "H 2.485 -1.893 2.095", "H 3.421 -1.676 0.850"], "saddle 1": ["Si 0.412 -1.569 -3.143", "Si 1.440 -2.125 -1.109", "Si 3.533 -1.076 -0.980", "Si 3.208 1.243 -1.061", "Si 2.287 1.767 -3.151", "Si 0.176 0.760 -3.307", "Si -1.227 1.522 -1.578", "Si -0.502 0.847 0.559", "H -2.193 0.370 0.802", "Si 0.061 -1.435 0.667", "Si 1.697 1.865 0.629", "F -0.846 1.748 1.964", "O -3.511 -0.222 2.508", "O -2.160 1.134 4.331", "O -3.182 -2.834 2.848", "H -0.928 -2.218 -3.224", "H 1.227 -2.080 -4.282", "H 1.611 -3.607 -1.034", "H 4.402 -1.535 -2.100", "H 4.203 -1.461 0.295", "H 4.522 1.937 -0.906", "H 3.164 1.286 -4.256", "H 2.147 3.243 -3.299", "H -0.450 1.099 -4.621", "H -1.265 3.013 -1.632", "H -2.613 1.048 -1.858", "H -1.155 -2.300 0.669", "H 0.775 -1.705 1.950", "H 2.377 1.573 1.931", "H 1.588 3.357 0.570", "H -3.094 0.253 3.290", "H -2.803 0.090 1.589", "H -3.374 -1.208 2.655", "H -2.619 1.887 4.734", "H -1.589 1.520 3.638", "H -2.524 -3.138 2.201", "H -2.793 -3.050 3.711"], "the products' complex": ["Si -2.310 -3.109 0.835", "Si -2.669 -0.790 0.792", "Si -1.705 0.170 2.706", "Si 0.605 -0.243 2.722", "Si 0.966 -2.562 2.769", "Si -0.006 -3.554 0.876", "Si 0.979 -2.653 -1.056", "Si 0.607 -0.333 -1.078", "H -1.097 3.303 0.895", "Si -1.694 0.136 -1.137", "Si 1.601 0.672 0.799", "F 1.319 0.272 -2.457", "O -0.337 2.316 -3.978", "O 0.615 3.780 -1.806", "O 3.086 2.538 -2.049", "H -2.954 -3.690 2.045", "H -2.922 -3.741 -0.367", "H -4.133 -0.508 0.769", "H -1.967 1.634 2.733", "H -2.319 -0.433 3.921", "H 1.223 0.387 3.925", "H 0.358 -3.135 4.001", "H 2.427 -2.850 2.795", "H 0.230 -5.027 0.896", "H 0.382 -3.261 -2.277", "H 2.445 -2.916 -1.067", "H -2.295 -0.466 -2.358", "H -1.921 1.604 -1.165", "H 3.063 0.397 0.799", "H 1.392 2.143 0.762", "H 1.521 3.393 -1.817", "H 0.152 1.487 -3.869", "H -0.064 2.849 -3.195", "H -1.214 4.045 0.770", "H 3.636 2.935 -2.742", "H 0.234 3.508 -0.957", "H 2.766 1.704 -2.432"]}, "run_times": ["search by a learned potential (OrbMol-v2) plus a model of solvation (37 atoms): 752 s on 32 vCPUs (AMD EPYC).", "convergence of saddles, with the descents to their ends, by B3LYP-D4 in C-PCM water, in PySCF, 3 runs (37 atoms): 2,671 to 4,674 s each on 16 vCPUs (AMD EPYC, Intel Xeon).", "relaxation of the lowest candidates by B3LYP-D4 in C-PCM water, in PySCF, 4 runs (26 to 37 atoms): 52 to 1,499 s each on 16 vCPUs (AMD EPYC, Intel Xeon).", "vibrations by B3LYP-D4 in C-PCM water, in PySCF, 8 runs (26 to 37 atoms): 543 to 1,351 s each on 32 vCPUs (AMD EPYC, Intel Xeon).", "search by a learned potential (OrbMol-v2) plus a model of solvation, 3 runs (11 to 26 atoms): 37 to 238 s each on 16 vCPUs (AMD EPYC).", "relaxation of the lowest candidates by B3LYP-D4 in C-PCM water, in PySCF, 3 runs (2 to 11 atoms): 12 to 117 s each on 4 vCPUs (AMD EPYC).", "vibrations by B3LYP-D4 in C-PCM water, in PySCF, 3 runs (2 to 11 atoms): 4 to 113 s each on 4 vCPUs (AMD EPYC).", "search by a learned potential (OrbMol-v2) plus a model of solvation, 2 runs (2 atoms): 11 to 13 s each on 4 vCPUs (AMD EPYC).", "def2-TZVPD single points in PySCF, in four functionals in SMD water, and in ωB97M-V also in C-PCM and a vacuum, 4 runs (26 to 37 atoms): 487 to 1,931 s each on 8 vCPUs (Intel Xeon).", "def2-TZVPD single points in PySCF, in four functionals in SMD water, and in ωB97M-V also in C-PCM and a vacuum, 4 runs (2 to 26 atoms): 5 to 874 s each on 4 vCPUs (AMD EPYC)."]}